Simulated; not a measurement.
{"material": "amorphous Be₀.₆Ge₀.₄O₁.₂N₀.₁₃ on InAs", "family": "amorphous insulators on silicon, germanium and other cubic channels", "design": {"channel": "InAs", "host": "Be", "guest": "Ge", "share": 0.4, "nitrogen": 0.1}, "what": "one cell of amorphous Be₀.₆Ge₀.₄O₁.₂N₀.₁₃", "formula": "Be34Ge23N8O68", "method": "Quenched from the melt with the learned potential PET-MAD, which also gave the vibrations, and relaxed with its cell in r²SCAN (our DFT code). The gap with vibrations is from one snapshot, so its difference from the gap at rest is noisy. A gap is at Γ. It passes over one filled level for every 20 anions, and up to as many empty ones that are spread over fewer than ten atoms. The optical permittivity is from r²SCAN in VASP.", "check_against_measurements": {"summary": "This method failed its check, against internal photoemission from one group on 12 channels and photoemission from seven groups on silicon. Between channels, a change in the insulator's conduction edge over the channel's valence edge was 0.68 eV off (root mean square), where 0.5 was allowed and predicting no change gives 0.70. A change of insulator was 0.69 eV off for electrons, against 0.64, and 0.87 for holes, against 0.92. Without silica, both were about twice as far off as predicting no change. Against internal photoemission, the conduction edges of insulators other than silica lay 0.5 eV too low on silicon, on average, and 0.5 eV too high on germanium. Barriers for holes were 0.7 eV too high on average, and Al₂O₃'s and HfO₂'s on silicon 0.9 to 2.3 eV too high. Nine of the alloy channels weren't compared, SiGe among them. The channel's gap, which the barrier for electrons subtracts, is unchecked, as are the density, the permittivity and the bonds.", "properties": {}}, "caveats": ["By our own rule, a cell is partly crystallised if its cations' strongest Bragg peak is over half a perfect crystal's. Glassy ones have 0.15 to 0.4 of it, and some lie between.", "The hybrid's gaps of these glasses can miss those of real films by about 2 eV either way. Silica's is 9.9 eV against a measured 8.9 (Afanas'ev and Stesmans, 2000)."], "quench_ps": 15.0, "partly_crystallised": false, "density_g_cm3": 3.504, "optical_permittivity_zz": 2.89, "gap_ev": {"r2scan": 3.643, "hse06": 4.766, "dielectric_dependent_pbe0": 6.473, "dielectric_dependent_pbe0_with_vibrations": 6.019}, "cations": {"Be": {"anions_around": 3.647, "median_bond_angstrom": 1.615}, "Ge": {"anions_around": 4.174, "median_bond_angstrom": 1.786}}, "largest_force_left_ev_angstrom": 0.021, "structure_from_learned_potential": {"lattice_angstrom": [[11.462, 0.0, 0.0], [0.0, 11.462, 0.0], [0.0, 0.0, 11.462]], "sites_fractional": [["Ge", 0.3232, 0.3361, 0.2063], ["Be", 0.2531, 0.878, 0.3115], ["Ge", 0.6423, 0.1317, 0.5947], ["Ge", 0.5518, 0.2825, 0.9108], ["O", 0.7551, 0.9453, 0.1357], ["Be", 0.9485, 0.1825, 0.9224], ["O", 0.7214, 0.646, 0.5034], ["Be", 0.4449, 0.107, 0.7724], ["O", 0.1392, 0.6171, 0.3664], ["Ge", 0.5754, 0.6003, 0.4865], ["O", 0.5387, 0.0279, 0.1294], ["Be", 0.3548, 0.0991, 0.336], ["O", 0.874, 0.8464, 0.6665], ["O", 0.7568, 0.742, 0.2946], ["Ge", 0.8694, 0.9344, 0.0365], ["O", 0.5065, 0.3257, 0.7691], ["Be", 0.7285, 0.4065, 0.6356], ["N", 0.5469, 0.126, 0.8828], ["O", 0.9788, 0.8768, 0.1246], ["O", 0.9192, 0.6385, 0.4632], ["Be", 0.5549, 0.4278, 0.2738], ["Be", 0.6598, 0.0296, 0.1932], ["N", 0.5212, 0.8556, 0.9366], ["Be", 0.6126, 0.9458, 0.4232], ["O", 0.8043, 0.8499, 0.9257], ["O", 0.1957, 0.7956, 0.1857], ["Be", 0.3043, 0.0788, 0.149], ["O", 0.1597, 0.1187, 0.6157], ["O", 0.0499, 0.2334, 0.9907], ["Ge", 0.8481, 0.2197, 0.2388], ["O", 0.2495, 0.3537, 0.6292], ["O", 0.1637, 0.0577, 0.852], ["Ge", 0.4974, 0.0188, 0.9832], ["O", 0.3838, 0.5009, 0.7587], ["Be", 0.8208, 0.5463, 0.4595], ["O", 0.4687, 0.6012, 0.0192], ["O", 0.9771, 0.0418, 0.7302], ["O", 0.9483, 0.0197, 0.5137], ["Ge", 0.0468, 0.9124, 0.468], ["O", 0.4679, 0.3572, 0.0081], ["O", 0.575, 0.5638, 0.3324], ["Be", 0.013, 0.9002, 0.6891], ["Be", 0.2315, 0.6753, 0.4543], ["O", 0.1027, 0.8595, 0.5951], ["Ge", 0.1163, 0.4844, 0.8431], ["Ge", 0.3029, 0.619, 0.7106], ["Be", 0.2202, 0.152, 0.501], ["O", 0.3832, 0.7485, 0.7256], ["O", 0.8817, 0.6381, 0.8325], ["O", 0.8334, 0.3476, 0.1484], ["Be", 0.7324, 0.4094, 0.0665], ["Be", 0.0092, 0.6746, 0.3676], ["Be", 0.4148, 0.8074, 0.4712], ["O", 0.8025, 0.5201, 0.3057], ["Be", 0.8721, 0.1404, 0.7185], ["Ge", 0.886, 0.7897, 0.81], ["Be", 0.0485, 0.1291, 0.079], ["O", 0.7464, 0.8923, 0.4827], ["Be", 0.474, 0.9312, 0.2156], ["O", 0.6048, 0.9195, 0.286], ["O", 0.5046, 0.0884, 0.6431], ["Be", 0.0234, 0.1074, 0.6105], ["O", 0.6982, 0.3412, 0.95], ["O", 0.638, 0.4771, 0.1462], ["Be", 0.2937, 0.8162, 0.093], ["O", 0.4393, 0.4338, 0.204], ["O", 0.3707, 0.9839, 0.8057], ["Be", 0.6375, 0.1983, 0.3498], ["O", 0.3443, 0.0434, 0.0215], ["O", 0.039, 0.4704, 0.7056], ["Be", 0.2133, 0.1227, 0.7407], ["Be", 0.2696, 0.0022, 0.912], ["O", 0.8402, 0.5502, 0.066], ["Be", 0.0411, 0.0025, 0.8489], ["Be", 0.1651, 0.3023, 0.9882], ["O", 0.3472, 0.9803, 0.2642], ["O", 0.9801, 0.4715, 0.9116], ["O", 0.2904, 0.7924, 0.4134], ["Ge", 0.907, 0.4921, 0.1919], ["O", 0.2267, 0.3408, 0.0954], ["N", 0.2629, 0.8326, 0.9515], ["O", 0.9558, 0.0463, 0.9698], ["O", 0.3299, 0.1921, 0.7659], ["Be", 0.4886, 0.474, 0.0744], ["O", 0.3591, 0.1878, 0.2328], ["N", 0.1898, 0.6216, 0.8279], ["O", 0.794, 0.425, 0.7539], ["O", 0.1365, 0.9589, 0.3505], ["O", 0.4876, 0.9202, 0.4823], ["O", 0.2612, 0.3982, 0.3344], ["Ge", 0.3495, 0.3484, 0.7524], ["Be", 0.8259, 0.9585, 0.5812], ["O", 0.1386, 0.1862, 0.3945], ["O", 0.4651, 0.6907, 0.5135], ["Ge", 0.8169, 0.7615, 0.4383], ["Ge", 0.1494, 0.4641, 0.5902], ["Ge", 0.1262, 0.4617, 0.3426], ["O", 0.0375, 0.4233, 0.2239], ["O", 0.7651, 0.0646, 0.6534], ["O", 0.0481, 0.6787, 0.0076], ["Ge", 0.6872, 0.6067, 0.2301], ["Ge", 0.928, 0.3251, 0.504], ["O", 0.7047, 0.1563, 0.2379], ["O", 0.5887, 0.3242, 0.3647], ["O", 0.1659, 0.0861, 0.1473], ["O", 0.5889, 0.4695, 0.5611], ["O", 0.6462, 0.7272, 0.1314], ["O", 0.6678, 0.2812, 0.5895], ["Ge", 0.1384, 0.7532, 0.8932], ["O", 0.8557, 0.2131, 0.8346], ["Ge", 0.3912, 0.8372, 0.8471], ["Ge", 0.0906, 0.0991, 0.2835], ["O", 0.3465, 0.1102, 0.4675], ["Be", 0.7869, 0.3272, 0.8459], ["Be", 0.4388, 0.0354, 0.5315], ["O", 0.6258, 0.0962, 0.4434], ["N", 0.9606, 0.1231, 0.1988], ["Ge", 0.5146, 0.739, 0.0484], ["O", 0.977, 0.6483, 0.23], ["N", 0.2292, 0.5992, 0.5736], ["Be", 0.9042, 0.5007, 0.7791], ["O", 0.9417, 0.224, 0.6154], ["Be", 0.927, 0.5889, 0.9623], ["N", 0.0569, 0.4123, 0.4742], ["Be", 0.6951, 0.8385, 0.2144], ["Be", 0.602, 0.3554, 0.4939], ["O", 0.9651, 0.816, 0.3798], ["O", 0.42, 0.8138, 0.1484], ["N", 0.0336, 0.8507, 0.8292], ["O", 0.2076, 0.3649, 0.8677], ["O", 0.8209, 0.4338, 0.5338], ["O", 0.857, 0.2619, 0.3843], ["Ge", 0.0544, 0.7495, 0.1464]]}, "structure_after_r2scan": {"lattice_angstrom": [[11.49, -0.154, -0.129], [-0.154, 11.34, 0.109], [-0.129, 0.109, 11.56]], "sites_fractional": [["Ge", 0.3195, 0.3384, 0.209], ["Be", 0.2535, 0.8784, 0.3125], ["Ge", 0.6434, 0.1251, 0.5962], ["Ge", 0.554, 0.288, 0.9094], ["O", 0.7527, 0.9464, 0.1326], ["Be", 0.9462, 0.1826, 0.9222], ["O", 0.7238, 0.643, 0.5001], ["Be", 0.4449, 0.1087, 0.7711], ["O", 0.1381, 0.619, 0.3666], ["Ge", 0.5767, 0.5969, 0.4833], ["O", 0.538, 0.0309, 0.1309], ["Be", 0.3557, 0.0968, 0.337], ["O", 0.8746, 0.8444, 0.6667], ["O", 0.759, 0.7431, 0.2937], ["Ge", 0.8646, 0.9321, 0.0348], ["O", 0.5089, 0.3367, 0.7689], ["Be", 0.7278, 0.4044, 0.6322], ["N", 0.546, 0.1306, 0.8825], ["O", 0.9738, 0.8738, 0.123], ["O", 0.9208, 0.6368, 0.4621], ["Be", 0.5567, 0.4229, 0.2737], ["Be", 0.6602, 0.0292, 0.193], ["N", 0.5181, 0.8606, 0.9401], ["Be", 0.6163, 0.9446, 0.4226], ["O", 0.8007, 0.8467, 0.9234], ["O", 0.1943, 0.7991, 0.185], ["Be", 0.3028, 0.0809, 0.1485], ["O", 0.1608, 0.1205, 0.6148], ["O", 0.0482, 0.2347, 0.9908], ["Ge", 0.8505, 0.2175, 0.2392], ["O", 0.25, 0.3585, 0.6307], ["O", 0.1639, 0.0625, 0.853], ["Ge", 0.496, 0.0238, 0.9856], ["O", 0.3808, 0.5089, 0.7639], ["Be", 0.8207, 0.544, 0.4567], ["O", 0.4641, 0.6006, 0.0211], ["O", 0.9782, 0.043, 0.7311], ["O", 0.9518, 0.0193, 0.5148], ["Ge", 0.0508, 0.9143, 0.4719], ["O", 0.4714, 0.3566, 0.0066], ["O", 0.5756, 0.5609, 0.3308], ["Be", 0.0135, 0.9004, 0.6911], ["Be", 0.231, 0.6758, 0.4547], ["O", 0.1042, 0.8617, 0.6012], ["Ge", 0.1143, 0.4805, 0.841], ["Ge", 0.298, 0.6248, 0.7124], ["Be", 0.2221, 0.1497, 0.4999], ["O", 0.3792, 0.7573, 0.7255], ["O", 0.8811, 0.6365, 0.8321], ["O", 0.8315, 0.3471, 0.1511], ["Be", 0.736, 0.4157, 0.0636], ["Be", 0.0092, 0.6754, 0.3675], ["Be", 0.4179, 0.8033, 0.4706], ["O", 0.8023, 0.5187, 0.3049], ["Be", 0.8736, 0.1399, 0.7181], ["Ge", 0.8833, 0.7897, 0.8112], ["Be", 0.0457, 0.1285, 0.0792], ["O", 0.7491, 0.8906, 0.4807], ["Be", 0.4739, 0.9307, 0.2159], ["O", 0.6064, 0.9179, 0.286], ["O", 0.5047, 0.0831, 0.644], ["Be", 0.0242, 0.1085, 0.6116], ["O", 0.7023, 0.3447, 0.948], ["O", 0.6394, 0.478, 0.1441], ["Be", 0.2927, 0.8175, 0.0941], ["O", 0.4421, 0.4299, 0.2022], ["O", 0.3661, 0.9884, 0.808], ["Be", 0.6454, 0.1962, 0.3518], ["O", 0.3436, 0.0475, 0.0229], ["O", 0.0372, 0.4673, 0.7036], ["Be", 0.2145, 0.1256, 0.7402], ["Be", 0.2691, 0.0066, 0.9128], ["O", 0.8419, 0.5454, 0.0618], ["Be", 0.0415, 0.004, 0.8498], ["Be", 0.1651, 0.3029, 0.9884], ["O", 0.3493, 0.9791, 0.2639], ["O", 0.9788, 0.4687, 0.9074], ["O", 0.2924, 0.7929, 0.4146], ["Ge", 0.9058, 0.4927, 0.1936], ["O", 0.2248, 0.3455, 0.096], ["N", 0.2621, 0.8326, 0.9525], ["O", 0.954, 0.0457, 0.9698], ["O", 0.3332, 0.1957, 0.7632], ["Be", 0.491, 0.4727, 0.0744], ["O", 0.3549, 0.189, 0.2355], ["N", 0.1853, 0.6229, 0.8265], ["O", 0.7921, 0.4253, 0.7499], ["O", 0.1408, 0.96, 0.3544], ["O", 0.4916, 0.9176, 0.4823], ["O", 0.2633, 0.4066, 0.3326], ["Ge", 0.3522, 0.354, 0.7523], ["Be", 0.8274, 0.956, 0.5807], ["O", 0.1431, 0.1882, 0.392], ["O", 0.4667, 0.6843, 0.5109], ["Ge", 0.8203, 0.7614, 0.437], ["Ge", 0.1462, 0.4647, 0.5913], ["Ge", 0.1266, 0.462, 0.3434], ["O", 0.036, 0.424, 0.2258], ["O", 0.7671, 0.0592, 0.6534], ["O", 0.0479, 0.6754, 0.0089], ["Ge", 0.687, 0.6063, 0.2306], ["Ge", 0.9262, 0.3239, 0.5025], ["O", 0.7065, 0.1532, 0.2404], ["O", 0.5914, 0.3197, 0.3646], ["O", 0.1642, 0.0844, 0.1476], ["O", 0.5902, 0.4641, 0.5581], ["O", 0.6432, 0.7291, 0.1335], ["O", 0.6661, 0.2765, 0.5914], ["Ge", 0.1361, 0.752, 0.8943], ["O", 0.8545, 0.2131, 0.8321], ["Ge", 0.3878, 0.8407, 0.8495], ["Ge", 0.0926, 0.0992, 0.2829], ["O", 0.3459, 0.1037, 0.4679], ["Be", 0.787, 0.3274, 0.8442], ["Be", 0.4389, 0.0294, 0.5324], ["O", 0.6306, 0.0934, 0.4453], ["N", 0.9619, 0.1242, 0.1992], ["Ge", 0.5111, 0.74, 0.0501], ["O", 0.9746, 0.6491, 0.2305], ["N", 0.2252, 0.6035, 0.5755], ["Be", 0.9022, 0.5022, 0.7774], ["O", 0.9422, 0.2234, 0.6156], ["Be", 0.9285, 0.5843, 0.9608], ["N", 0.0573, 0.4102, 0.4732], ["Be", 0.6948, 0.8389, 0.2147], ["Be", 0.6013, 0.3494, 0.4934], ["O", 0.9674, 0.8186, 0.3816], ["O", 0.4192, 0.8127, 0.1491], ["N", 0.0316, 0.8518, 0.8324], ["O", 0.2066, 0.3631, 0.868], ["O", 0.8198, 0.4297, 0.5306], ["O", 0.8549, 0.2566, 0.3848], ["Ge", 0.0532, 0.7494, 0.1442]]}, "run_times": ["r²SCAN and HSE06 on the channel's crystal in our DFT code (8 atoms): 52 s on 16 vCPUs (AMD EPYC).", "melt, quench and vibrations of the glass with PET-MAD, 6 runs (133 atoms): 1,301 to 3,089 s each on 4 vCPUs (AMD EPYC, Intel Xeon).", "r²SCAN relaxation of the glass in our DFT code, 6 runs (133 atoms): 210 to 521 s each on 16 vCPUs (AMD EPYC, Intel Xeon).", "levels of the glass in our DFT code, once with HSE06 and twice with dielectric-dependent PBE0, 6 runs (133 atoms): 269 to 486 s each on 16 vCPUs (AMD EPYC, Intel Xeon).", "melt and quench of the insulator on the channel with PET-MAD, 10 runs (298 atoms): 1,606 to 2,785 s each on 16 vCPUs (AMD EPYC).", "r²SCAN relaxation of the stack in our DFT code, 10 runs (298 atoms): 265 to 815 s each on 16 vCPUs (AMD EPYC, Intel Xeon)."]}